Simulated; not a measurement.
{"defect": "interstitial H", "place": "1.8 Å from the electrode's outer plane at interface 1", "stack": "amorphous ZrO₂ between TiN(001) electrodes", "series": ["Interstitial H, in a stack of amorphous ZrO₂ between TiN(001) electrodes, by its depth", "Interstitials at interface 1, in a stack of amorphous ZrO₂ between TiN(001) electrodes, by the element", "Interstitial H at the interface, for amorphous ZrO₂ between electrodes, by the electrode"], "model": "The clean cell has 286 atoms and an area of 116 Å², with sides of 10.8 and 10.8 Å. It repeats the electrode and the oxide with no vacuum, so it's a shorted capacitor with two interfaces, whose outer planes of metal are 19.0 Å apart. The electrode is 5 atomic planes of rock-salt TiN(001). It has r²SCAN's lattice. The oxide has its exact formula, with no further oxygen for the electrode. So thin a glass lies partly in layers along the electrodes. The learned potential PET-MAD melted the oxide and cooled it over 19 ps to its bulk's density, with springs that kept the electrode whole and the layers from mixing. r²SCAN took the lowest of 2 such stacks, moved oxygen between its faces and its middle to let out a frozen charge, tried 28 local disturbances on it (none of the last round lowered it by over 0.06 eV), and relaxed its atoms and period. It is one model, and a real interface has many structures. A barrier comes from a straight line through the oxide's inner potentials, extended towards the metal, though in a glass they can bend. ", "method": "Plane-wave PAW DFT, with waves that fade out about a cutoff of 510 eV and end at 561, a shifted 2×2×1 k-mesh and 0.2 eV of Gaussian smearing, extrapolated to none. The meta-GGA r²SCAN relaxed all the atoms. The screened hybrid HSE06, the meta-GGA LAK and the GGA PBEsol are single points on its structures. Each functional's last run had a search for lower electronic states, and a free spin unless a note says otherwise. A hybrid gives the oxide the widest gap of these, and is the least suited to the metal. The learned potential PET-MAD tried it in 14 voids of this region, and relaxed 25 more starts around the best. r²SCAN relaxed 3 of the resulting forms. Before r²SCAN's lowest form was chosen, another learned potential relaxed 64 distortions of the best so far, and r²SCAN relaxed 1 of the new forms that it gave. The lattice is the clean stack's. Every formation energy includes r²SCAN's step to a 4×4×1 mesh, which is −0.01 eV. The oxide's band edges are its bulk's in the same functional, lined up by the potential at its inner atoms. A glass's lie in the tails of its bands. The cell is neutral, so any charge on the defect comes from the electrodes, whose Fermi level sets it. Every value is for this cell's 8.6 × 10¹³ defects per cm², with no correction to a lone defect. Inside the oxide that density favours smaller charges, lowers a positive defect's levels and raises a negative one's. No value has vibrations or temperature.", "known_errors": "Against 10 measured barriers for electrons, in stacks with stoichiometric interfaces, HSE06 was 1.34 eV off on average (42% of their size), mostly too low. That failed our check, as it did no better between like cases than predicting no change. Against 8 measured barriers for electrons, in stacks with oxidised interfaces, HSE06 was 0.80 eV off on average (25% of their size), mostly too low. That failed our check, as it did no better between like cases than predicting no change. A defect's shift of the barrier had the measured sign in 9 of 9 cases in HSE06, as a median over sites, though 7 of those medians were under 0.1 eV. No formation energy or size of a shift was checked. Where this model's barriers differ from a real gate's, a defect inside the oxide can take another charge there, and its energy differs by about its charge times that. In r²SCAN, doubling the cell's area (at one k-point) lowered the formation energies of charged defects inside the oxide by 0.07 to 0.21 eV in HfO₂ (four cases, averaging 3.5% of their mean size) and by 0.4 to 0.5 eV in SiO₂ (three, 23%). It moved two in amorphous Al₂O₃ by −0.1 and +0.7 eV, the second of which had rebuilt the small cell's glass, and two at an interface by up to 0.06 eV. A harder search, from other random starts, agreed within 0.02 eV in 22 of 23 sampled cases, and lowered one O vacancy in a glass by 1.4 eV (23%). Both used only PET-MAD. Further starts from another learned potential lowered 5 of 50 cases by over 0.1 eV, by a median of 0.4 eV (19%) and up to 4.8, and the method says whether this case had those. No search annealed, so a lower form can still be missed, above all in a glass.", "notes": ["In HSE06, LAK, r²SCAN and PBEsol the oxide's inner atoms hold a little charge at the Fermi level, in the tails of the electrode's states or in states of their own.", "In HSE06 the spins of far atoms differ from the clean stack's, which adds noise to that energy."], "conventions": "A formation energy exchanges atoms with H₂ molecules. Edges and peaks count from the Fermi level, and the near atoms' places from the defect, with z rising through the oxide from interface 1 to 2. The barrier runs from the Fermi level to the oxide's conduction edge. The bands' shift fades towards a far electrode because the two are shorted. The barrier's shift follows that of the bands back to the nearer interface, and a positive one raises the electrode's effective work function. A peak is one in the density of Kohn–Sham states on the oxide's atoms near the defect, between −5 and +2.8 eV, and isn't a charge transition level. An orbital of both spins that lay wholly on those atoms would count as two states.", "formation_energy_eV": {"HSE06": -0.91, "LAK": -0.8, "r²SCAN": -0.91}, "shift_of_that_barrier_eV": {"HSE06": -0.14, "LAK": -0.09, "r²SCAN": -0.09, "PBEsol": -0.06}, "agreement_of_the_functionals": {"formation_energy": "the same sign in all, with a spread of 0.19 eV, or 21% of its mean size", "shift_of_the_barrier": "the same sign in all, with a spread of 0.08 eV, or 84% of its mean size"}, "relaxed_structure": {"r²SCAN": {"bonds_angstrom": {"H287": {"Ti109": 1.95, "Zr203": 1.97, "Zr285": 2.21}}, "largest_move_of_a_host_atom_angstrom": {"within 5 Å": 0.15, "beyond": 0.1}, "near_atoms_angstrom": {"H287": [0.0, 0.0, 0.0], "Ti109": [0.27, 0.04, -1.93], "Zr203": [0.83, -1.67, 0.61], "Zr285": [-2.06, -0.45, 0.67], "N107": [-1.8, -0.44, -1.78], "O269": [-0.58, -1.14, 2.24], "O142": [-2.24, 1.5, 0.17], "O247": [-1.27, -2.43, 0.18], "N105": [-0.11, 2.04, -1.84], "O162": [1.82, -0.62, 1.99], "N106": [0.72, -2.05, -1.78], "N115": [2.37, 0.4, -1.86], "O229": [-0.77, 2.18, 2.37], "O220": [2.16, 2.52, 0.28], "Ti110": [-2.22, 1.63, -1.88], "Ti117": [-1.43, -2.51, -1.86], "O132": [2.9, -1.88, 0.13]}}}, "other_minima_without_the_electronic_search": {"r²SCAN": [{"eV_higher": 0.43, "bonded_to": "two Zr and one Ti", "spin_in_the_oxide_muB": 0.3}]}, "electrons": {"HSE06": {"oxide_edges_nearest_the_defect_in_the_clean_stack_eV": {"valence": -4.07}, "those_edges_as_the_layer_of_defects_shifts_them_eV": {"valence": -4.19, "conduction": 0.87}, "peaks_that_it_adds_in_that_gap": "none found", "bader_electrons_gained_by_the_electrode": 0.38, "bader_charges": {"H287": -0.61, "Ti109": 1.85, "Zr203": 2.5, "Zr285": 2.63}, "their_changes_from_the_clean_stack": {"Ti109": 0.11, "Zr203": 0.54, "Zr285": 0.14}, "spin_on_the_near_atoms_muB": 0.05, "shift_of_the_oxide's_bands_eV_by_distance_from_that_interface": {"5 Å": -0.12, "7 Å": -0.15, "10 Å": -0.17, "12 Å": -0.18, "15 Å": -0.16}}, "LAK": {"oxide_edges_nearest_the_defect_in_the_clean_stack_eV": {"valence": -3.36}, "those_edges_as_the_layer_of_defects_shifts_them_eV": {"valence": -3.43, "conduction": 0.67}, "peaks_that_it_adds_in_that_gap": [{"eV": 0.37, "state": "empty", "states_on_the_near_atoms": 0.4, "mostly_on": ["Zr203", "H287"]}], "bader_electrons_gained_by_the_electrode": 0.31, "bader_charges": {"H287": -0.64, "Ti109": 1.89, "Zr203": 2.49, "Zr285": 2.63}, "their_changes_from_the_clean_stack": {"Ti109": 0.12, "Zr203": 0.57, "Zr285": 0.14}, "spin_on_the_near_atoms_muB": 0.0, "shift_of_the_oxide's_bands_eV_by_distance_from_that_interface": {"5 Å": -0.07, "7 Å": -0.07, "10 Å": -0.06, "12 Å": -0.04, "15 Å": -0.03}}, "r²SCAN": {"oxide_edges_nearest_the_defect_in_the_clean_stack_eV": {"valence": -3.25}, "those_edges_as_the_layer_of_defects_shifts_them_eV": {"valence": -3.31, "conduction": 0.68}, "peaks_that_it_adds_in_that_gap": "none found", "bader_electrons_gained_by_the_electrode": 0.27, "bader_charges": {"H287": -0.61, "Ti109": 1.81, "Zr203": 2.45, "Zr285": 2.59}, "their_changes_from_the_clean_stack": {"Ti109": 0.12, "Zr203": 0.51, "Zr285": 0.15}, "spin_on_the_near_atoms_muB": 0.0, "shift_of_the_oxide's_bands_eV_by_distance_from_that_interface": {"5 Å": -0.06, "7 Å": -0.06, "10 Å": -0.05, "12 Å": -0.04, "15 Å": -0.03}}, "PBEsol": {"oxide_edges_nearest_the_defect_in_the_clean_stack_eV": {"valence": -2.83}, "those_edges_as_the_layer_of_defects_shifts_them_eV": {"valence": -2.87, "conduction": 0.61}, "peaks_that_it_adds_in_that_gap": "none found", "bader_electrons_gained_by_the_electrode": 0.22, "bader_charges": {"H287": -0.56, "Ti109": 1.71, "Zr203": 2.33, "Zr285": 2.47}, "their_changes_from_the_clean_stack": {"Ti109": 0.12, "Zr203": 0.43, "Zr285": 0.14}, "spin_on_the_near_atoms_muB": 0.0, "shift_of_the_oxide's_bands_eV_by_distance_from_that_interface": {"5 Å": -0.05, "7 Å": -0.04, "10 Å": -0.03, "12 Å": -0.02, "15 Å": -0.01}}}, "run_times": ["survey of an interstitial's places with the learned potential PET-MAD (287 atoms): 113 s on 16 vCPUs (AMD EPYC).", "search of the defect's forms with the learned potential PET-MAD (287 atoms): 422 s on 16 vCPUs (AMD EPYC).", "relaxation with r²SCAN, 5 runs (286 to 287 atoms): 113 to 1,861 s each on 16 vCPUs (AMD EPYC, Intel Xeon).", "single point with r²SCAN, 2 runs (286 to 287 atoms): 1,618 to 2,444 s each on 16 vCPUs (AMD EPYC).", "relaxations with a learned potential, and not DFT (287 atoms): 13 s on one shared H100.", "single point with r²SCAN, 2 runs (286 to 287 atoms): 921 to 1,244 s each on 32 vCPUs (AMD EPYC).", "single point with HSE06 (286 atoms): 397 s on one H200.", "single point with HSE06 (287 atoms): 254 s on one H100.", "single point with LAK, 2 runs (286 to 287 atoms): 1,846 to 2,735 s each on 16 vCPUs (AMD EPYC).", "single point with PBEsol, 2 runs (286 to 287 atoms): 703 to 1,892 s each on 16 vCPUs (AMD EPYC)."]}